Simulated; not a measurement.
{"formula": "Sr2ScS3", "space_group": "P-3m1", "property": "electric field gradients and quadrupole couplings", "method": {"name": "r²SCAN", "program": "dft", "known_error": "In our tests on 74 crystals, 83 quadrupole couplings of various elements lay typically 10% from the measured ones, and within 25% four times in five, though small ones can be far off."}, "notes": ["The gradients are for atoms at rest. Vzz is the tensor's principal value of largest size. A coupling is the size of eQVzz/h, for the isotope's tabulated quadrupole moment Q (Stone, IAEA, INDC(NDS)-0833, 2021). A site's number counts its element's sites in the structure's order."], "caution": "Some of these results are doubtful; see the notes after them.", "values": {"sites": {"Sr": {"Vzz_1e21_V_per_m2": -2.13, "asymmetry": 0.0, "isotope": "87Sr", "quadrupole_coupling_size_MHz": 15.7, "highest_NQR_line_MHz": 2.62}, "Sc": {"Vzz_1e21_V_per_m2": 0.27, "asymmetry": 0.0, "Vzz_axis": "along c", "isotope": "45Sc", "quadrupole_coupling_size_MHz": 1.41, "highest_NQR_line_MHz": 0.302}, "S1": {"Vzz_1e21_V_per_m2": 1.7, "asymmetry": 0.0, "isotope": "33S", "quadrupole_coupling_size_MHz": 2.86, "highest_NQR_line_MHz": 1.43}, "S2": {"Vzz_1e21_V_per_m2": -1.39, "asymmetry": 0.0, "isotope": "33S", "quadrupole_coupling_size_MHz": 2.33, "highest_NQR_line_MHz": 1.17}}}, "structure": {"cell": {"a": 4.017, "c": 10.116}, "sites": [["Sr", "2d", "1/3", "2/3", 0.3219], ["Sc", "1a", 0, 0, 0], ["S", "1b", 0, 0, 0.5], ["S", "2d", "1/3", "2/3", 0.8613]], "relaxed_in": "r²SCAN", "starting_structure": "a calculated one from the Open Quantum Materials Database"}, "ground_state": {"method": "r²SCAN", "program": "dft", "energy_above_hull_meV_per_atom": 89, "magnetic_order": "none"}, "notes_on_the_results": {"notes": ["At Sr, S1 and S2, a coarser mesh of k-points may change the gradient by up to a quarter, or by 0.04 × 10²¹ V/m² where it is small."]}, "run_times": {"this_property": ["r²SCAN single point with electric field gradients (6 atoms, 3,087 k-points): 10 s on 16 vCPUs (Intel Xeon).", "r²SCAN single point with electric field gradients (6 atoms, 1,701 k-points): 8 s on 4 vCPUs (AMD EPYC).", "Together these used 3.2 vCPU-minutes."]}}